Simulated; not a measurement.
{"formula": "Ti2VTe4", "space_group": "C2/m", "property": "magnetic ground state among collinear orders", "method": {"name": "r²SCAN+rVV10", "program": "dft", "known_error": "On metals of V to Ni other than oxides and halides in our tests, it told rightly whether a magnet has a net moment or is an antiferromagnet in 82 of 96, made strong magnets' net moments 14% too large on average, and gave moments to 13 of 22 that have no magnetic order. Its competing phases and elements may have used any of our builds. Put on one zero, their energies agreed within 0.13 meV per atom in nine of ten, but about one magnetic run in fifty ended in another state."}, "notes": ["The moments are spins alone, and a site's is that within a sphere whose radius is about 0.4 of its atom's shortest bond.", "The values with spin–orbit coupling rest on a further run, with no atom moved and the spins started along c. All the others leave it out.", "In our tests, without rVV10, r²SCAN made most magnetic metals' net moments too large, a few by over half. A weak moment can be several times too large, and even a large one may not be real."], "caution": "Some of these results are doubtful; see the notes after them.", "structure": {"cell": {"a": 14.408, "b": 3.896, "c": 6.887, "beta": 117.52}, "sites": [["Ti", "4i", 0.2519, 0, 0.295], ["V", "2a", 0, 0, 0], ["Te", "4i", 0.1095, 0, 0.4518], ["Te", "4i", 0.3654, 0, 0.0297]], "relaxed_in": "r²SCAN+rVV10", "starting_structure": "a calculated one from the Materials Project"}, "values": {"magnetic_order": "ferrimagnetic", "kind_of_order_is_decided_in_this_method": true, "net_moment_μB_per_formula_unit": 1.0, "magnetisation_T": 0.068, "site_moments_μB": {"Ti": -0.72, "V": 2.37}, "spin_polarisation_at_fermi_level_percent": -89, "whole_band_gap_of_the_insulating_spin_eV": 0.23, "with_spin_orbit": {"sizes_of_spin_moments_μB": {"Ti": 0.73, "V": 2.38}, "net_spin_moment_μB_per_formula_unit": 0.98}, "without_it_on_the_same_k_points": {"sizes_of_spin_moments_μB": {"Ti": 0.72, "V": 2.37}, "net_spin_moment_μB_per_formula_unit": 1.0}, "list_of_orders": [{"order": "parallel spins on V with Ti opposed", "energy_meV_per_magnetic_atom": -21}, {"order": "spins opposed in all of the Ti–V pairs at 3.30 Å, none of the Ti–Ti pairs at 3.46 Å, all at 4.50 Å and all at 6.30 Å", "energy_meV_per_magnetic_atom": -16.7}, {"order": "parallel spins (1.0 μB on Ti)", "energy_meV_per_magnetic_atom": 0}]}, "ground_state": {"method": "r²SCAN+rVV10", "program": "dft", "energy_above_hull_meV_per_atom": 0}, "notes_on_the_results": {"notes": ["By their coarse meshes of k-points, the list's energies can be several meV off.", "The polarisation is averaged over about 0.1 eV, and is negative since it favours the minority spin.", "Learned potentials relaxed some other structures of this formula and put them higher, and DFT didn't calculate them, so one may still be lower.", "Spins are opposed in all of the Ti–V pairs at 3.24 Å and in none of the Ti–Ti pairs at 3.45 Å.", "This is the lowest state found from 13 collinear starts. The list's distances and energies, per Ti or V atom, are from rougher runs with fewer k-points, on the structure relaxed from parallel spins. With the two compared states relaxed and with the full k-points, the best other state whose large spins aren't parallel lies 4.4 meV per Ti or V atom higher. The list leaves out further states, from +9.4 up.", "It is a half-metal, with its gap in the majority spin. The polarisation's average reaches an edge of that gap, so the polarisation isn't a half-metal's 100% in the other spin, and the crystal may only be near one."]}}